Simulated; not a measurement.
{"formula": "NpO2Cl2", "space_group": "Pnma", "property": "altermagnetism and spin splitting", "method": {"name": "r²SCAN+U (U = 1 eV on Np)", "program": "dft", "known_error": "Its classing of a given order agreed with a second analysis for all 137 antiferromagnets in our tests, so it is as sure as the calculated order and structure."}, "notes": ["The values leave out spin–orbit coupling.", "The remaining notes are on the crystal's structure and ground state.", "The moments on neptunium are the spins alone, without the orbital moment, which opposes the spin and is usually as large or larger. The real moments on neptunium, and their order, may be quite different, or they may vanish.", "With spin–orbit coupling a gap in r²SCAN+U is usually too narrow, so it needn't be nearer the real one than the gap without.", "r²SCAN+U can choose the wrong magnetic order, or give one to a crystal that really has none."], "values": {"is_altermagnet": false, "largest_spin_moment_within_a_sphere_μB": 0.79, "best_other_order_less_best_altermagnet_meV_per_magnetic_atom": -0.9}, "structure": {"cell": {"a": 5.806, "b": 8.402, "c": 8.805}, "sites": [["Np", "4c", 0.0747, 0.25, 0.0724], ["O", "4c", 0.3038, 0.25, 0.9484], ["O", "4c", 0.3442, 0.25, 0.2926], ["Cl", "8d", 0.178, 0.5585, 0.1266]], "relaxed_in": "r²SCAN+U (U = 1 eV on Np)", "starting_structure": "a guess, made by putting other elements into another crystal's structure, and relaxing or resizing it with learned potentials"}, "ground_state": {"method": "r²SCAN+U", "program": "dft", "energy_above_hull_meV_per_atom": 0, "magnetic_order": "antiferromagnetic"}, "notes_on_the_results": {"notes": ["In the calculated order, spins are opposed in all of the Np–Np pairs at 4.27 Å and in all at 4.47 Å. The real crystal's pattern can be another.", "It isn't an altermagnet, since an inversion takes one spin's atoms to the other's, which makes the two spins' bands the same at every k-point. Of the orders that were searched, the best altermagnet lies 0.9 meV per Np higher. That compares the best order of each sort on the structure and k-points of the search's rougher runs, and so leaves out what each gains by relaxing."]}}